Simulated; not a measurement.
{"material": "TiIr on AlN(10-10)", "family": "contacts to nitride semiconductors", "design": {"semiconductor": "AlN", "face": "(10-10)", "contact": "TiIr"}, "name": "TiIr on AlN(10-10)", "semiconductor": "AlN", "semiconductor_face": "(10-10)", "contact": "TiIr", "contact_structure": "relaxed from COD 1523519", "contact_space_group": "P4/mmm", "spin": "none, so any magnetic order is left out", "terminating_element": null, "segregated_element": null, "method": "Periodic cells of alternating semiconductor and contact, each with two interfaces and its own orientation of the contact, which takes the strain. The learned potential PET-MAD chose each cell's endings and arrangement. Our DFT code then relaxed all but the semiconductor's middle in r²SCAN (PAW, 480 eV). A barrier joins r²SCAN's Fermi level to the bulk's HSE06 band edges through the electrostatic potential in that middle, with spin–orbit coupling in the valence edge. It and the interface energy are means of the cell's two interfaces. The interface energy is against the bulk semiconductor and the strained contact, whose strain energy is the learned potential's, at the chemical potentials given, which are in the middle of any range that is left free, and against the pure element for any added atoms. That with no reservoir has each cell at the potentials that favour it least, of those that the two crystals allow. A relaxation has settled once its forces are under 0.12 eV/Å and the next step promises under 0.03 eV, or once they are under 0.35 eV/Å and two steps have gained under 0.03 eV.", "check_against_measurements": {"summary": "This method failed its comparison with measurements on such contacts. Against published electron barriers of 13 contacts on GaN and AlN, it was 1.16 eV off (root mean square), though studies of n-type and p-type layers differ by more than that among themselves. Within one study, the difference between two contacts was 1.00 eV off, which is worse than the 0.42 eV of predicting none. AlGaN₂, BN, most compounds and interface energies are unchecked. That comparison came before the search was made to favour stoichiometric faces, and a rerun of most of its cases was still worse than predicting none. The calculated gaps of GaN and AlN are 3.15 and 5.61 eV, against a measured 3.43 (Liu et al., MRS Proceedings) and 6.02 (Physical Review B 82, 075208, 2010). So these values are this method's, and aren't known to be a real contact's.", "properties": {}}, "notes": ["every interface is clean and at 0 K; the search lets the outer 3 to 4 Å of each crystal mix, which for a reactive metal can take up most or all of the contact, as that may be only 11 Å thick", "the search is short and can miss the lowest arrangement, and the barriers have no image lowering or band bending", "the k-mesh is shifted to leave out the zone's centre, so states at a band's very edge aren't sampled; a negative barrier means that the Fermi level lies in the band, and its size is rough", "VASP supplied the band edges' small steps from the k-mesh to the true extrema, and the spin–orbit shift", "in choosing the cells, any more or less N than a stoichiometric face has was priced at whichever end of the semiconductor's range of chemical potentials favours it least"], "electron_barrier_eV": 2.58, "hole_barrier_eV": 3.03, "hse06_band_gap_eV": 5.61, "interface_energy_J_per_m2": 2.2, "interface_energy_with_no_reservoir_J_per_m2": 2.55, "values_are": "means over the cells", "cells_without_a_result": 0, "barrier_standard_error_eV": 0.19, "barrier_standard_error_is": "from the 0.27 eV by which such a contact's cells usually scatter", "chemical_potentials_against_the_elements_eV": {"Al": -1.63, "N": -1.63, "Ti": -0.94, "Ir": -0.94}, "cells": [{"contact_face": "(100)", "contact_strains_percent": [6.2, -4.5], "area_angstrom2": 61.8, "formula": "Al72Ir25N73Ti29", "electron_barrier_eV": 2.45, "hole_barrier_eV": 3.16, "interface_energy_J_per_m2": 1.89, "rough_electron_barriers_at_the_semiconductors_upper_and_lower_faces_from_the_field_in_its_middle_eV": [2.37, 2.52], "k_mesh": [4, 4, 1], "largest_force_eV_per_angstrom": 0.139, "relaxation_settled": true, "thickest_mixed_layer_angstrom": 0.0, "contact_atoms": 54, "contact_atoms_over_3.6_angstrom_from_the_semiconductors": 35, "structure_from_the_learned_potential": {"lattice_angstrom": [[6.212, 0.0, 0.0], [0.0, 9.947, 0.0], [0.227, 0.748, 38.592]], "species": ["Ti", "Ti", "Ti", "Ti", "Ti", "Ti", "Ir", "Ir", "Ir", "Ir", "Ir", "Ir", "Ti", "Ti", "Ti", "Ti", "Ti", "Ti", "N", "Al", "N", "N", "Al", "Al", "N", "N", "Al", "N", "Al", "Al", "N", "Al", "Al", "N", "N", "N", "N", "N", "N", "Al", "Al", "Al", "Al", "N", "N", "N", "N", "Al", "Al", "Al", "Al", "Al", "N", "Al", "N", "Al", "N", "Al", "N", "Al", "N", "Al", "N", "Al", "N", "Al", "N", "Al", "N", "Al", "N", "Al", "N", "Al", "N", "Al", "N", "Al", "N", "Al", "N", "Al", "N", "Al", "N", "Al", "N", "Al", "N", "Al", "N", "Al", "N", "Al", "N", "Al", "N", "Al", "N", "Al", "N", "Al", "N", "Al", "N", "Al", "N", "Al", "N", "Al", "N", "Al", "N", "Al", "N", "Al", "N", "Al", "N", "Al", "N", "Al", "N", "Al", "N", "Al", "N", "Al", "N", "Al", "N", "Al", "Al", "Al", "Al", "N", "N", "N", "N", "N", "Al", "N", "Al", "N", "Al", "Al", "N", "Al", "Al", "N", "Al", "N", "Al", "N", "N", "N", "N", "Al", "N", "Al", "N", "Al", "Al", "Ti", "Ti", "Ti", "Ti", "Ir", "Ti", "Ir", "Ir", "Ir", "Ir", "Ir", "Ir", "Ti", "Ti", "Ti", "Ti", "Ti", "Ti", "Ir", "Ir", "Ir", "Ir", "Ir", "Ir", "Ti", "Ti", "Ti", "Ti", "Ti", "Ti", "Ir", "Ir", "Ir", "Ir", "Ir", "Ir"], "cartesian_positions_angstrom": [[6.216, 1.93, -16.448], [6.207, 5.37, -16.358], [3.11, 1.858, -16.414], [3.099, 5.41, -16.334], [6.217, 9.126, -16.252], [3.109, 9.018, -16.214], [4.735, 7.388, -15.105], [1.482, 7.39, -15.101], [1.586, 3.369, -15.033], [4.643, 3.372, -15.033], [4.657, 0.309, -13.863], [1.566, 0.307, -13.864], [4.684, 5.423, -13.712], [1.518, 5.421, -13.712], [6.215, 2.404, -13.219], [6.212, 8.213, -13.178], [3.11, 2.36, -13.206], [3.106, 7.946, -13.164], [3.102, 5.794, -12.756], [3.103, 0.056, -11.279], [3.106, 3.073, -11.287], [-0.0, 3.019, -11.282], [-0.003, 0.101, -11.232], [6.21, 4.963, -11.235], [6.211, 8.134, -11.207], [3.105, 8.124, -11.177], [3.104, 4.979, -11.103], [4.645, 0.618, -10.315], [4.663, 7.489, -10.317], [1.547, 7.489, -10.317], [1.562, 0.618, -10.314], [1.558, 2.488, -10.322], [4.654, 2.488, -10.322], [4.682, 5.57, -10.301], [1.526, 5.57, -10.299], [4.658, 3.088, -8.549], [1.553, 3.088, -8.55], [4.66, 8.054, -8.533], [1.55, 8.054, -8.533], [1.555, 9.953, -8.509], [4.654, 9.953, -8.509], [4.67, 4.982, -8.484], [1.539, 4.982, -8.483], [-0.002, 0.598, -7.632], [3.105, 5.571, -7.628], [3.104, 0.599, -7.626], [-0.002, 5.576, -7.608], [3.105, 7.471, -7.618], [6.211, 2.493, -7.625], [3.105, 2.495, -7.623], [6.211, 7.474, -7.612], [3.106, 0.013, -5.82], [3.106, 8.062, -5.839], [3.106, 4.987, -5.818], [3.106, 3.089, -5.844], [6.212, 0.015, -5.821], [6.212, 8.065, -5.835], [6.212, 4.985, -5.81], [6.212, 3.087, -5.844], [1.553, 7.475, -4.931], [1.553, 5.576, -4.931], [1.553, 2.501, -4.931], [1.553, 0.602, -4.931], [4.659, 7.475, -4.931], [4.659, 5.576, -4.931], [4.659, 2.501, -4.931], [4.659, 0.602, -4.931], [4.659, 0.014, -3.138], [4.659, 8.062, -3.138], [4.659, 4.988, -3.138], [4.659, 3.089, -3.138], [1.553, 0.014, -3.138], [1.553, 8.062, -3.138], [1.553, 4.988, -3.138], [1.553, 3.089, -3.138], [3.106, 7.475, -2.242], [3.106, 5.576, -2.242], [3.106, 2.501, -2.242], [3.106, 0.602, -2.242], [6.212, 7.475, -2.242], [6.212, 5.576, -2.242], [6.212, 2.501, -2.242], [6.212, 0.602, -2.242], [6.212, 0.014, -0.448], [6.212, 8.062, -0.448], [6.212, 4.988, -0.448], [6.212, 3.089, -0.448], [3.106, 0.014, -0.448], [3.106, 8.062, -0.448], [3.106, 4.988, -0.448], [3.106, 3.089, -0.448], [4.659, 7.475, 0.448], [4.659, 5.576, 0.448], [4.659, 2.501, 0.448], [4.659, 0.602, 0.448], [1.553, 7.475, 0.448], [1.553, 5.576, 0.448], [1.553, 2.501, 0.448], [1.553, 0.602, 0.448], [1.553, 0.014, 2.242], [1.553, 8.062, 2.242], [1.553, 4.988, 2.242], [1.553, 3.089, 2.242], [4.659, 0.014, 2.242], [4.659, 8.062, 2.242], [4.659, 4.988, 2.242], [4.659, 3.089, 2.242], [6.212, 7.475, 3.138], [6.212, 5.576, 3.138], [6.212, 2.501, 3.138], [6.212, 0.602, 3.138], [3.106, 7.475, 3.138], [3.106, 5.576, 3.138], [3.106, 2.501, 3.138], [3.106, 0.602, 3.138], [3.106, 0.014, 4.931], [3.106, 8.062, 4.931], [3.106, 4.988, 4.931], [3.106, 3.089, 4.931], [6.212, 0.014, 4.931], [6.212, 8.062, 4.931], [6.212, 4.988, 4.931], [6.212, 3.089, 4.931], [1.552, 7.471, 5.821], [1.549, 5.575, 5.847], [1.548, 2.505, 5.82], [1.551, 0.605, 5.825], [4.663, 7.47, 5.82], [4.66, 5.573, 5.851], [4.664, 2.506, 5.822], [4.659, 0.606, 5.826], [1.548, 9.952, 7.581], [4.664, 9.954, 7.583], [1.543, 4.984, 7.625], [4.659, 4.983, 7.632], [1.54, 3.092, 7.635], [4.678, 8.053, 7.637], [4.671, 3.091, 7.641], [1.556, 8.052, 7.641], [3.102, 0.603, 8.47], [3.103, 2.5, 8.478], [6.212, 0.621, 8.488], [3.122, 7.459, 8.508], [3.095, 5.57, 8.542], [0.011, 7.45, 8.537], [0.004, 2.518, 8.553], [6.208, 5.549, 8.588], [3.093, 9.938, 10.192], [6.202, 9.965, 10.21], [3.101, 3.073, 10.272], [3.066, 4.965, 10.299], [3.161, 8.072, 10.313], [6.189, 4.961, 10.375], [0.04, 8.081, 10.354], [0.012, 3.057, 10.463], [4.645, 0.524, 11.202], [1.551, 0.518, 11.233], [4.585, 2.472, 11.307], [4.614, 5.618, 11.275], [1.641, 7.578, 11.273], [1.534, 5.627, 11.324], [4.702, 7.573, 11.33], [1.669, 2.457, 11.355], [3.444, 0.169, 12.886], [0.355, 9.835, 12.902], [3.514, 5.555, 12.986], [0.463, 5.935, 13.106], [3.298, 2.905, 13.469], [6.169, 2.9, 13.849], [1.777, 7.952, 13.884], [4.86, 7.914, 13.947], [4.915, 0.906, 14.771], [1.702, 0.962, 14.762], [4.941, 4.834, 14.913], [1.728, 4.708, 14.935], [3.36, 2.84, 16.03], [3.309, 9.235, 16.008], [3.307, 6.379, 16.164], [0.231, 9.205, 16.036], [0.246, 6.379, 16.27], [0.22, 2.864, 16.374], [1.806, 7.818, 17.84], [1.813, 4.799, 17.802], [1.815, 0.946, 17.592], [4.864, 7.82, 17.821], [4.859, 4.826, 17.795], [4.863, 0.93, 17.594], [0.224, 6.218, 19.468], [0.233, 2.872, 18.948], [0.229, 9.508, 19.174], [3.331, 6.232, 19.484], [3.339, 2.861, 18.899], [3.334, 9.495, 19.2], [1.768, 8.107, 20.748], [1.818, 4.243, 20.667], [1.796, 1.231, 20.526], [4.907, 8.107, 20.743], [4.86, 4.241, 20.664], [4.88, 1.23, 20.528]]}, "structure_relaxed_in_r2scan": {"lattice_angstrom": [[6.212, 0.0, 0.0], [0.0, 9.947, 0.0], [0.523, 0.739, 38.564]], "species": ["Ti", "Ti", "Ti", "Ti", "Ti", "Ti", "Ir", "Ir", "Ir", "Ir", "Ir", "Ir", "Ti", "Ti", "Ti", "Ti", "Ti", "Ti", "N", "Al", "N", "N", "Al", "Al", "N", "N", "Al", "N", "Al", "Al", "N", "Al", "Al", "N", "N", "N", "N", "N", "N", "Al", "Al", "Al", "Al", "N", "N", "N", "N", "Al", "Al", "Al", "Al", "Al", "N", "Al", "N", "Al", "N", "Al", "N", "Al", "N", "Al", "N", "Al", "N", "Al", "N", "Al", "N", "Al", "N", "Al", "N", "Al", "N", "Al", "N", "Al", "N", "Al", "N", "Al", "N", "Al", "N", "Al", "N", "Al", "N", "Al", "N", "Al", "N", "Al", "N", "Al", "N", "Al", "N", "Al", "N", "Al", "N", "Al", "N", "Al", "N", "Al", "N", "Al", "N", "Al", "N", "Al", "N", "Al", "N", "Al", "N", "Al", "N", "Al", "N", "Al", "N", "Al", "N", "Al", "N", "Al", "N", "Al", "Al", "Al", "Al", "N", "N", "N", "N", "N", "Al", "N", "Al", "N", "Al", "Al", "N", "Al", "Al", "N", "Al", "N", "Al", "N", "N", "N", "N", "Al", "N", "Al", "N", "Al", "Al", "Ti", "Ti", "Ti", "Ti", "Ir", "Ti", "Ir", "Ir", "Ir", "Ir", "Ir", "Ir", "Ti", "Ti", "Ti", "Ti", "Ti", "Ti", "Ir", "Ir", "Ir", "Ir", "Ir", "Ir", "Ti", "Ti", "Ti", "Ti", "Ti", "Ti", "Ir", "Ir", "Ir", "Ir", "Ir", "Ir"], "cartesian_positions_angstrom": [[6.228, 2.044, -16.476], [6.218, 5.463, -16.435], [3.123, 1.946, -16.442], [3.114, 5.374, -16.359], [6.225, 9.144, -16.263], [3.122, 9.039, -16.203], [4.748, 7.449, -15.076], [1.495, 7.454, -15.08], [1.594, 3.412, -15.005], [4.653, 3.407, -15.004], [4.661, 0.33, -13.827], [1.593, 0.33, -13.824], [4.715, 5.439, -13.721], [1.498, 5.444, -13.721], [6.226, 2.402, -13.224], [6.224, 8.312, -13.174], [3.118, 2.382, -13.207], [3.116, 7.955, -13.142], [3.107, 5.828, -12.797], [3.1, 0.071, -11.303], [3.108, 3.081, -11.276], [0.002, 3.025, -11.268], [-0.005, 0.136, -11.224], [6.213, 4.95, -11.246], [6.213, 8.145, -11.212], [3.107, 8.127, -11.168], [3.107, 4.984, -11.144], [4.637, 0.623, -10.284], [4.668, 7.497, -10.336], [1.546, 7.497, -10.336], [1.566, 0.622, -10.284], [1.563, 2.488, -10.34], [4.651, 2.489, -10.341], [4.681, 5.577, -10.304], [1.533, 5.577, -10.305], [4.659, 3.096, -8.541], [1.554, 3.096, -8.54], [4.662, 8.055, -8.525], [1.55, 8.055, -8.525], [1.557, 9.956, -8.518], [4.652, 9.956, -8.518], [4.67, 4.989, -8.508], [1.543, 4.989, -8.508], [-0.001, 0.598, -7.621], [3.106, 5.574, -7.626], [3.105, 0.601, -7.612], [0.0, 5.577, -7.609], [3.106, 7.474, -7.63], [6.212, 2.495, -7.637], [3.106, 2.498, -7.633], [6.212, 7.476, -7.622], [3.106, 0.013, -5.827], [3.106, 8.06, -5.831], [3.106, 4.988, -5.83], [3.106, 3.09, -5.835], [6.212, 0.015, -5.83], [6.212, 8.064, -5.827], [6.212, 4.985, -5.824], [6.212, 3.088, -5.836], [1.553, 7.475, -4.931], [1.553, 5.576, -4.931], [1.553, 2.501, -4.931], [1.553, 0.602, -4.931], [4.659, 7.475, -4.931], [4.659, 5.576, -4.931], [4.659, 2.501, -4.931], [4.659, 0.602, -4.931], [4.659, 0.014, -3.138], [4.659, 8.062, -3.138], [4.659, 4.988, -3.138], [4.659, 3.089, -3.138], [1.553, 0.014, -3.138], [1.553, 8.062, -3.138], [1.553, 4.988, -3.138], [1.553, 3.089, -3.138], [3.106, 7.475, -2.242], [3.106, 5.576, -2.242], [3.106, 2.501, -2.242], [3.106, 0.602, -2.242], [6.212, 7.475, -2.242], [6.212, 5.576, -2.242], [6.212, 2.501, -2.242], [6.212, 0.602, -2.242], [6.212, 0.014, -0.448], [6.212, 8.062, -0.448], [6.212, 4.988, -0.448], [6.212, 3.089, -0.448], [3.106, 0.014, -0.448], [3.106, 8.062, -0.448], [3.106, 4.988, -0.448], [3.106, 3.089, -0.448], [4.659, 7.475, 0.448], [4.659, 5.576, 0.448], [4.659, 2.501, 0.448], [4.659, 0.602, 0.448], [1.553, 7.475, 0.448], [1.553, 5.576, 0.448], [1.553, 2.501, 0.448], [1.553, 0.602, 0.448], [1.553, 0.014, 2.242], [1.553, 8.062, 2.242], [1.553, 4.988, 2.242], [1.553, 3.089, 2.242], [4.659, 0.014, 2.242], [4.659, 8.062, 2.242], [4.659, 4.988, 2.242], [4.659, 3.089, 2.242], [6.212, 7.475, 3.138], [6.212, 5.576, 3.138], [6.212, 2.501, 3.138], [6.212, 0.602, 3.138], [3.106, 7.475, 3.138], [3.106, 5.576, 3.138], [3.106, 2.501, 3.138], [3.106, 0.602, 3.138], [3.106, 0.014, 4.931], [3.106, 8.062, 4.931], [3.106, 4.988, 4.931], [3.106, 3.089, 4.931], [6.212, 0.014, 4.931], [6.212, 8.062, 4.931], [6.212, 4.988, 4.931], [6.212, 3.089, 4.931], [1.553, 7.47, 5.831], [1.55, 5.573, 5.836], [1.548, 2.507, 5.837], [1.55, 0.607, 5.813], [4.663, 7.472, 5.831], [4.658, 5.574, 5.838], [4.662, 2.508, 5.84], [4.659, 0.607, 5.818], [1.545, 9.961, 7.592], [4.659, 9.964, 7.6], [1.537, 4.99, 7.637], [4.651, 4.99, 7.642], [1.538, 3.098, 7.633], [4.68, 8.062, 7.622], [4.667, 3.097, 7.64], [1.566, 8.06, 7.622], [3.093, 0.619, 8.462], [3.101, 2.515, 8.514], [6.211, 0.628, 8.479], [3.129, 7.465, 8.519], [3.088, 5.573, 8.535], [0.02, 7.462, 8.537], [0.001, 2.525, 8.578], [6.2, 5.561, 8.567], [3.075, 9.954, 10.209], [6.189, 9.976, 10.231], [3.101, 3.094, 10.295], [3.043, 4.981, 10.336], [3.188, 8.09, 10.285], [6.16, 4.97, 10.383], [0.083, 8.098, 10.312], [0.014, 3.068, 10.436], [4.624, 0.552, 11.138], [1.529, 0.531, 11.213], [4.618, 2.475, 11.337], [4.59, 5.646, 11.221], [1.682, 7.571, 11.25], [1.489, 5.643, 11.286], [4.76, 7.587, 11.292], [1.666, 2.452, 11.359], [3.741, 0.121, 12.924], [0.651, 9.77, 12.973], [3.783, 5.691, 13.058], [0.694, 5.931, 13.15], [3.474, 2.908, 13.507], [6.763, 2.857, 13.986], [2.066, 7.91, 13.862], [5.081, 7.931, 13.831], [5.188, 0.917, 14.77], [2.042, 0.882, 14.786], [5.196, 4.776, 14.892], [2.064, 4.791, 14.902], [3.665, 2.837, 16.015], [3.636, 9.212, 16.065], [3.644, 6.356, 16.232], [0.523, 9.232, 16.082], [0.533, 6.346, 16.279], [0.551, 2.879, 16.406], [2.104, 7.838, 17.805], [2.118, 4.836, 17.787], [2.108, 0.929, 17.604], [5.19, 7.838, 17.803], [5.18, 4.832, 17.786], [5.175, 0.932, 17.597], [0.541, 6.197, 19.491], [0.543, 2.874, 18.932], [0.538, 9.519, 19.189], [3.65, 6.235, 19.484], [3.644, 2.881, 18.816], [3.644, 9.515, 19.209], [2.086, 8.15, 20.739], [2.14, 4.24, 20.638], [2.099, 1.254, 20.543], [5.197, 8.149, 20.74], [5.157, 4.237, 20.636], [5.191, 1.252, 20.54]]}}, {"contact_face": "(100)", "contact_strains_percent": [4.2, -2.8], "area_angstrom2": 61.8, "formula": "Al72Ir24N72Ti24", "electron_barrier_eV": 2.71, "hole_barrier_eV": 2.9, "interface_energy_J_per_m2": 2.51, "k_mesh": [4, 4, 1], "largest_force_eV_per_angstrom": 0.109, "relaxation_settled": true, "thickest_mixed_layer_angstrom": 0.0, "contact_atoms": 48, "contact_atoms_over_3.6_angstrom_from_the_semiconductors": 30, "structure_from_the_learned_potential": {"lattice_angstrom": [[3.106, 4.974, 0.0], [-9.318, 4.974, 0.0], [-4.572, -0.757, 36.837]], "species": ["Ti", "Ti", "Ti", "Ti", "Ti", "Ti", "Ir", "Ir", "Ir", "Ir", "Ir", "Ir", "Ti", "Ti", "Ti", "Al", "Al", "Al", "Al", "N", "N", "N", "N", "N", "N", "N", "Al", "N", "Al", "Al", "Al", "Al", "Al", "N", "Al", "Al", "N", "N", "N", "N", "N", "N", "N", "Al", "Al", "Al", "Al", "Al", "N", "Al", "N", "Al", "N", "Al", "N", "Al", "N", "Al", "N", "Al", "N", "Al", "N", "Al", "N", "Al", "N", "Al", "N", "Al", "N", "Al", "N", "Al", "N", "Al", "N", "Al", "N", "Al", "N", "Al", "N", "Al", "N", "Al", "N", "Al", "N", "Al", "N", "Al", "N", "Al", "N", "Al", "N", "Al", "N", "Al", "N", "Al", "N", "Al", "N", "Al", "N", "Al", "N", "Al", "N", "Al", "N", "Al", "N", "Al", "N", "Al", "N", "Al", "N", "Al", "N", "Al", "N", "Al", "N", "Al", "Al", "Al", "Al", "N", "N", "N", "N", "N", "N", "N", "Al", "Al", "N", "Al", "Al", "Al", "Al", "Al", "N", "Al", "N", "N", "N", "N", "N", "N", "N", "Al", "Al", "Al", "Al", "Ti", "Ti", "Ti", "Ir", "Ir", "Ir", "Ir", "Ir", "Ir", "Ti", "Ti", "Ti", "Ti", "Ti", "Ti", "Ir", "Ir", "Ir", "Ir", "Ir", "Ir", "Ti", "Ti", "Ti", "Ti", "Ti", "Ti", "Ir", "Ir", "Ir", "Ir", "Ir", "Ir"], "cartesian_positions_angstrom": [[-2.529, 7.631, -15.623], [-7.394, 6.802, -15.554], [-1.002, 3.462, -15.449], [-5.754, 9.178, -15.347], [-4.025, 5.07, -15.286], [0.501, 6.116, -15.101], [-4.926, 7.135, -14.264], [1.036, 3.952, -14.016], [-6.49, 4.806, -14.062], [-0.078, 1.175, -13.928], [-1.759, 5.366, -13.772], [-3.568, 3.087, -13.808], [-2.907, 7.562, -12.907], [-6.931, 7.297, -12.788], [-1.163, 2.929, -12.655], [-0.03, 0.094, -11.448], [-2.983, 4.967, -11.34], [-6.202, 4.928, -11.343], [-0.006, 5.021, -11.301], [-2.994, 3.051, -11.308], [-6.297, 8.108, -11.149], [-0.108, 3.13, -11.022], [-3.08, 8.026, -11.077], [-4.623, 5.532, -10.451], [-7.766, 5.606, -10.437], [1.548, 5.568, -10.359], [-4.704, 7.434, -10.345], [-1.513, 5.59, -10.294], [-1.469, 7.464, -10.302], [1.476, 2.53, -10.211], [-1.597, 2.45, -10.127], [-7.77, 4.974, -8.582], [-4.64, 4.988, -8.573], [-4.674, 8.044, -8.564], [1.552, 4.97, -8.518], [-1.545, 4.996, -8.498], [-4.624, 3.094, -8.536], [1.536, 3.082, -8.465], [-1.576, 3.093, -8.426], [-6.211, 5.56, -7.679], [0.007, 0.593, -7.653], [-3.111, 5.588, -7.644], [0.008, 5.574, -7.617], [-3.105, 7.486, -7.646], [-6.204, 7.461, -7.616], [-0.004, 2.487, -7.568], [-3.126, 2.496, -7.565], [-3.11, 4.999, -5.829], [-3.111, 3.099, -5.811], [0.002, 4.984, -5.813], [-0.001, 3.088, -5.812], [-6.21, 4.987, -5.843], [-3.105, 8.062, -5.852], [0.004, 0.008, -5.83], [-6.209, 8.055, -5.838], [-4.659, 2.501, -4.931], [-1.553, 5.576, -4.931], [-1.553, 2.501, -4.931], [1.553, 5.576, -4.931], [-4.659, 7.475, -4.931], [-4.659, 5.576, -4.931], [1.553, 2.501, -4.931], [-7.765, 5.576, -4.931], [-1.553, 4.988, -3.138], [-1.553, 3.089, -3.138], [1.553, 4.988, -3.138], [1.553, 3.089, -3.138], [-4.659, 4.988, -3.138], [-4.659, 3.089, -3.138], [-7.765, 4.988, -3.138], [-4.659, 8.062, -3.138], [-3.106, 2.501, -2.242], [0.0, 5.576, -2.242], [0.0, 2.501, -2.242], [0.0, 0.602, -2.242], [-3.106, 7.475, -2.242], [-3.106, 5.576, -2.242], [-6.212, 7.475, -2.242], [-6.212, 5.576, -2.242], [0.0, 4.988, -0.448], [0.0, 3.089, -0.448], [0.0, 0.014, -0.448], [-6.212, 8.062, -0.448], [-3.106, 4.988, -0.448], [-3.106, 3.089, -0.448], [-6.212, 4.988, -0.448], [-3.106, 8.062, -0.448], [-1.553, 2.501, 0.448], [1.553, 5.576, 0.448], [1.553, 2.501, 0.448], [-7.765, 5.576, 0.448], [-4.659, 2.501, 0.448], [-1.553, 5.576, 0.448], [-4.659, 7.475, 0.448], [-4.659, 5.576, 0.448], [1.553, 4.988, 2.242], [1.553, 3.089, 2.242], [-7.765, 4.988, 2.242], [-4.659, 8.062, 2.242], [-1.553, 4.988, 2.242], [-1.553, 3.089, 2.242], [-4.659, 4.988, 2.242], [-4.659, 3.089, 2.242], [0.0, 2.501, 3.138], [0.0, 0.602, 3.138], [-6.212, 7.475, 3.138], [-6.212, 5.576, 3.138], [-3.106, 2.501, 3.138], [0.0, 5.576, 3.138], [-3.106, 7.475, 3.138], [-3.106, 5.576, 3.138], [0.0, 0.014, 4.931], [-6.212, 8.062, 4.931], [-6.212, 4.988, 4.931], [-3.106, 8.062, 4.931], [0.0, 4.988, 4.931], [0.0, 3.089, 4.931], [-3.106, 4.988, 4.931], [-3.106, 3.089, 4.931], [1.557, 2.496, 5.831], [-7.762, 5.57, 5.839], [-4.658, 7.476, 5.843], [-4.658, 5.577, 5.851], [-1.55, 2.498, 5.812], [1.552, 5.575, 5.813], [-4.664, 2.512, 5.826], [-1.558, 5.586, 5.813], [-1.572, 4.984, 7.568], [1.552, 4.975, 7.569], [-7.754, 4.976, 7.616], [-4.655, 5.0, 7.642], [-1.54, 3.088, 7.616], [-4.665, 3.102, 7.637], [1.563, 3.08, 7.657], [-4.657, 8.049, 7.68], [-0.02, 5.58, 8.429], [-0.013, 0.598, 8.465], [-3.073, 5.587, 8.535], [-3.099, 2.51, 8.483], [0.001, 2.487, 8.525], [-6.221, 5.558, 8.563], [-3.086, 7.478, 8.57], [-6.214, 7.461, 8.587], [-0.03, 4.945, 10.134], [3.04, 5.013, 10.211], [-3.026, 4.984, 10.302], [-3.078, 3.115, 10.262], [-6.252, 4.942, 10.341], [-0.0, 3.088, 10.372], [-6.209, 8.085, 10.448], [-3.07, 8.014, 10.456], [-4.638, 5.524, 11.105], [1.469, 5.634, 11.022], [-7.839, 5.61, 11.143], [-1.434, 5.546, 11.293], [-1.582, 2.567, 11.286], [-4.645, 7.4, 11.352], [-1.421, 7.451, 11.318], [1.521, 2.564, 11.463], [0.452, 5.422, 12.657], [-8.46, 4.769, 12.775], [-4.469, 5.052, 12.938], [-1.973, 5.605, 13.698], [-3.088, 2.868, 13.651], [1.555, 3.721, 13.964], [-4.88, 7.345, 14.102], [-0.305, 1.479, 14.078], [-6.484, 4.76, 14.334], [-0.946, 3.707, 15.083], [-2.312, 7.658, 15.105], [-7.209, 6.828, 15.498], [0.663, 6.043, 15.426], [-3.984, 5.289, 15.588], [-5.767, 9.384, 15.654], [-0.335, 1.591, 16.961], [-6.366, 4.798, 17.095], [-3.147, 3.153, 16.843], [1.217, 4.019, 16.946], [-4.827, 7.323, 17.057], [-1.582, 5.609, 16.828], [-5.592, 9.394, 18.53], [-2.446, 7.675, 18.261], [0.566, 6.107, 18.46], [-7.163, 6.902, 18.398], [-4.048, 5.228, 18.419], [-0.984, 3.614, 18.464], [-0.185, 1.482, 19.812], [-6.205, 4.761, 19.981], [-3.42, 3.215, 19.871], [1.345, 3.982, 19.851], [-4.691, 7.268, 19.989], [-1.863, 5.658, 19.88]]}, "structure_relaxed_in_r2scan": {"lattice_angstrom": [[3.106, 4.974, 0.0], [-9.318, 4.974, 0.0], [-4.523, -0.733, 36.742]], "species": ["Ti", "Ti", "Ti", "Ti", "Ti", "Ti", "Ir", "Ir", "Ir", "Ir", "Ir", "Ir", "Ti", "Ti", "Ti", "Al", "Al", "Al", "Al", "N", "N", "N", "N", "N", "N", "N", "Al", "N", "Al", "Al", "Al", "Al", "Al", "N", "Al", "Al", "N", "N", "N", "N", "N", "N", "N", "Al", "Al", "Al", "Al", "Al", "N", "Al", "N", "Al", "N", "Al", "N", "Al", "N", "Al", "N", "Al", "N", "Al", "N", "Al", "N", "Al", "N", "Al", "N", "Al", "N", "Al", "N", "Al", "N", "Al", "N", "Al", "N", "Al", "N", "Al", "N", "Al", "N", "Al", "N", "Al", "N", "Al", "N", "Al", "N", "Al", "N", "Al", "N", "Al", "N", "Al", "N", "Al", "N", "Al", "N", "Al", "N", "Al", "N", "Al", "N", "Al", "N", "Al", "N", "Al", "N", "Al", "N", "Al", "N", "Al", "N", "Al", "N", "Al", "N", "Al", "Al", "Al", "Al", "N", "N", "N", "N", "N", "N", "N", "Al", "Al", "N", "Al", "Al", "Al", "Al", "Al", "N", "Al", "N", "N", "N", "N", "N", "N", "N", "Al", "Al", "Al", "Al", "Ti", "Ti", "Ti", "Ir", "Ir", "Ir", "Ir", "Ir", "Ir", "Ti", "Ti", "Ti", "Ti", "Ti", "Ti", "Ir", "Ir", "Ir", "Ir", "Ir", "Ir", "Ti", "Ti", "Ti", "Ti", "Ti", "Ti", "Ir", "Ir", "Ir", "Ir", "Ir", "Ir"], "cartesian_positions_angstrom": [[-2.48, 7.743, -15.721], [-7.335, 6.837, -15.538], [-0.911, 3.486, -15.421], [-5.722, 9.26, -15.288], [-3.906, 5.172, -15.205], [0.534, 6.128, -15.053], [-4.886, 7.224, -14.249], [1.24, 3.941, -14.018], [-6.446, 4.836, -14.079], [-0.07, 1.307, -13.924], [-1.693, 5.366, -13.746], [-3.533, 3.09, -13.836], [-2.909, 7.576, -12.923], [-6.864, 7.251, -12.748], [-1.197, 2.988, -12.645], [-0.041, 0.092, -11.464], [-2.968, 4.998, -11.336], [-6.19, 4.925, -11.334], [-0.034, 5.044, -11.275], [-2.995, 3.08, -11.281], [-6.288, 8.114, -11.115], [-0.113, 3.156, -11.005], [-3.072, 8.032, -11.077], [-4.616, 5.539, -10.43], [-7.768, 5.614, -10.438], [1.541, 5.577, -10.352], [-4.695, 7.44, -10.353], [-1.52, 5.618, -10.252], [-1.46, 7.482, -10.304], [1.468, 2.541, -10.222], [-1.6, 2.462, -10.134], [-7.768, 4.98, -8.605], [-4.636, 4.996, -8.581], [-4.666, 8.052, -8.551], [1.55, 4.975, -8.537], [-1.546, 5.003, -8.495], [-4.626, 3.106, -8.516], [1.537, 3.088, -8.456], [-1.577, 3.1, -8.414], [-6.211, 5.565, -7.676], [0.009, 0.595, -7.653], [-3.111, 5.593, -7.63], [0.013, 5.577, -7.606], [-3.103, 7.491, -7.649], [-6.202, 7.467, -7.627], [-0.005, 2.491, -7.577], [-3.126, 2.5, -7.568], [-3.11, 5.0, -5.834], [-3.11, 3.1, -5.8], [0.003, 4.984, -5.819], [-0.0, 3.087, -5.805], [-6.211, 4.99, -5.854], [-3.106, 8.064, -5.842], [0.004, 0.008, -5.842], [-6.209, 8.056, -5.833], [-4.659, 2.501, -4.931], [-1.553, 5.576, -4.931], [-1.553, 2.501, -4.931], [1.553, 5.576, -4.931], [-4.659, 7.475, -4.931], [-4.659, 5.576, -4.931], [1.553, 2.501, -4.931], [-7.765, 5.576, -4.931], [-1.553, 4.988, -3.138], [-1.553, 3.089, -3.138], [1.553, 4.988, -3.138], [1.553, 3.089, -3.138], [-4.659, 4.988, -3.138], [-4.659, 3.089, -3.138], [-7.765, 4.988, -3.138], [-4.659, 8.062, -3.138], [-3.106, 2.501, -2.242], [0.0, 5.576, -2.242], [0.0, 2.501, -2.242], [0.0, 0.602, -2.242], [-3.106, 7.475, -2.242], [-3.106, 5.576, -2.242], [-6.212, 7.475, -2.242], [-6.212, 5.576, -2.242], [0.0, 4.988, -0.448], [0.0, 3.089, -0.448], [0.0, 0.014, -0.448], [-6.212, 8.062, -0.448], [-3.106, 4.988, -0.448], [-3.106, 3.089, -0.448], [-6.212, 4.988, -0.448], [-3.106, 8.062, -0.448], [-1.553, 2.501, 0.448], [1.553, 5.576, 0.448], [1.553, 2.501, 0.448], [-7.765, 5.576, 0.448], [-4.659, 2.501, 0.448], [-1.553, 5.576, 0.448], [-4.659, 7.475, 0.448], [-4.659, 5.576, 0.448], [1.553, 4.988, 2.242], [1.553, 3.089, 2.242], [-7.765, 4.988, 2.242], [-4.659, 8.062, 2.242], [-1.553, 4.988, 2.242], [-1.553, 3.089, 2.242], [-4.659, 4.988, 2.242], [-4.659, 3.089, 2.242], [0.0, 2.501, 3.138], [0.0, 0.602, 3.138], [-6.212, 7.475, 3.138], [-6.212, 5.576, 3.138], [-3.106, 2.501, 3.138], [0.0, 5.576, 3.138], [-3.106, 7.475, 3.138], [-3.106, 5.576, 3.138], [0.0, 0.014, 4.931], [-6.212, 8.062, 4.931], [-6.212, 4.988, 4.931], [-3.106, 8.062, 4.931], [0.0, 4.988, 4.931], [0.0, 3.089, 4.931], [-3.106, 4.988, 4.931], [-3.106, 3.089, 4.931], [1.556, 2.495, 5.842], [-7.762, 5.569, 5.832], [-4.659, 7.475, 5.853], [-4.658, 5.576, 5.842], [-1.55, 2.498, 5.82], [1.552, 5.573, 5.805], [-4.664, 2.511, 5.831], [-1.557, 5.584, 5.804], [-1.57, 4.986, 7.573], [1.547, 4.976, 7.576], [-7.758, 4.978, 7.624], [-4.654, 5.002, 7.648], [-1.538, 3.09, 7.607], [-4.666, 3.104, 7.624], [1.561, 3.079, 7.656], [-4.661, 8.05, 7.677], [-0.018, 5.585, 8.422], [-0.019, 0.603, 8.451], [-3.073, 5.592, 8.517], [-3.1, 2.516, 8.488], [-0.003, 2.492, 8.546], [-6.221, 5.561, 8.544], [-3.084, 7.481, 8.576], [-6.218, 7.461, 8.607], [-0.033, 4.956, 10.148], [3.022, 5.018, 10.209], [-3.016, 5.0, 10.309], [-3.078, 3.136, 10.237], [-6.255, 4.947, 10.343], [-0.011, 3.096, 10.367], [-6.224, 8.089, 10.446], [-3.063, 8.019, 10.428], [-4.637, 5.538, 11.081], [1.465, 5.653, 11.024], [-7.847, 5.603, 11.099], [-1.436, 5.573, 11.275], [-1.605, 2.58, 11.275], [-4.637, 7.404, 11.334], [-1.41, 7.48, 11.321], [1.506, 2.544, 11.481], [0.392, 5.47, 12.66], [-8.457, 4.712, 12.724], [-4.502, 5.084, 12.929], [-1.97, 5.641, 13.795], [-3.134, 2.907, 13.685], [1.599, 3.858, 13.986], [-4.864, 7.417, 14.095], [-0.044, 1.49, 14.086], [-6.495, 4.924, 14.27], [-0.921, 3.723, 15.021], [-2.352, 7.817, 15.079], [-7.158, 6.927, 15.555], [0.753, 6.072, 15.346], [-3.976, 5.355, 15.584], [-5.681, 9.422, 15.735], [-0.35, 1.616, 16.898], [-6.327, 4.826, 17.079], [-3.142, 3.194, 16.765], [1.225, 4.042, 16.889], [-4.742, 7.361, 17.071], [-1.569, 5.66, 16.743], [-5.619, 9.425, 18.624], [-2.381, 7.715, 18.204], [0.542, 6.134, 18.3], [-7.14, 6.913, 18.375], [-4.005, 5.274, 18.413], [-1.011, 3.639, 18.338], [-0.281, 1.557, 19.723], [-6.101, 4.778, 19.957], [-3.327, 3.253, 19.808], [1.18, 4.078, 19.74], [-4.585, 7.303, 19.96], [-1.75, 5.686, 19.816]]}}], "notes_on_the_results": {"notes": ["the search could add or remove atoms at the chemical potentials given, as if from a reservoir, and the interface energy includes what that gained; had the two crystals been their only source, with pure elements left over, the same cells would give 2.55 J/m², or less if those elements reacted in turn"]}, "run_times": ["structure search with the learned potential PET-MAD, 2 runs (192 to 199 atoms): 961 to 984 s each on 16 vCPUs (AMD EPYC).", "r²SCAN relaxation in our DFT code, 2 runs (192 to 199 atoms): 232 to 862 s each on 16 vCPUs (AMD EPYC, Intel Xeon).", "r²SCAN single point in our DFT code (199 atoms): 2,257 s on 16 vCPUs (Intel Xeon).", "r²SCAN single point in our DFT code (192 atoms): 182 s on 16 vCPUs (AMD EPYC)."]}